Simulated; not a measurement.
{"formula": "Sr2PtSn2", "space_group": "C2/m", "property": "optical response and colour of a metal", "method": {"name": "r²SCAN", "program": "dft", "known_error": "In our tests on 21 metals, its reflectance near 633 nm missed the measured one by 4 percentage points in the median, but by 19 to 28 in copper, TiN and AuAl₂, and in an earlier test by 38 in VN."}, "notes": ["The spectrum is that of independent particles, without local fields or spin–orbit coupling. The free electrons' damping isn't calculated, but taken as 0.1 eV. The transitions between bands are smeared by 0.1 eV, and their lifetimes, which would smooth peaks and dips, are left out.", "A reflectance is a flat surface's at normal incidence, and the colour is that of its mirror reflection in daylight. They and ε are means over polarisations. The film is free-standing and has that mean ε, and the sunlight is AM1.5G. The sphere is far smaller than the wavelength, and a value for a range is a mean over photon energy. The dip is the lowest clear local minimum from 390 to 750 nm, and its place is only rough.", "The lowest plasmon is taken as the first energy at which ε₁ rises through zero with an ε₂ under 2, or under 5 if that zero is sharp. The strongest peak of energy loss can lie far higher. Over 8 eV ε₁ often grazes zero, so the plasmon can be many eV wide, and another zero could have counted. Its energy hasn't been tested against measurement."], "values": {"unscreened_plasma_energy_of_free_electrons_eV": 3.09, "least_unscreened_plasma_energy_over_polarisations_eV": 2.09, "polarisation_of_plasmon_and_onset": "in the direction in which the crystal conducts best", "lowest_plasmon_eV": 11.61, "interband_onset_eV": null, "reflectance_percent": {"450 nm": 46, "550 nm": 42, "633 nm": 42, "650 nm": 42}, "permittivity_at_633_nm": {"ε1": 3.7, "ε2": 13}, "dip_in_reflectance": {"wavelength_nm": 640, "reflectance_percent": 42}, "interband_ε2": {"0.5 eV": 29, "0.75 eV": 20, "1 eV": 14, "1.25 eV": 13, "1.5 eV": 15, "2 eV": 12, "3 eV": 9.3, "5 eV": 5.4}, "colour_CIELAB": {"L*": 71, "a*": 0, "b*": -3, "C*": 3}, "sunlight_absorbed_by_an_opaque_piece_percent": 53, "daylight_through_a_10_nm_film_percent": 33, "width_of_hyperbolic_range_eV": 0.0, "absorption_of_a_small_sphere_in_water_um2_per_um3": {"400 to 700 nm": 19, "700 to 1350 nm": 8.2}, "mean_interband_ε2_from_800_to_2500_nm": 17}, "structure": {"cell": {"a": 11.743, "b": 4.741, "c": 11.616, "beta": 117.38}, "sites": [["Sr", "4i", 0.0008, 0, 0.1684], ["Sr", "4i", 0.1886, 0, 0.6146], ["Pt", "4i", 0.2804, 0, 0.1581], ["Sn", "4i", 0.3325, 0, 0.9442], ["Sn", "4i", 0.4857, 0, 0.6205]], "relaxed_in": "r²SCAN", "starting_structure": "a calculated one from the Alexandria database"}, "ground_state": {"method": "r²SCAN", "program": "dft", "energy_above_hull_meV_per_atom": 20, "magnetic_order": "none"}, "notes_on_the_results": {"notes": ["The free electrons' plasma energy is 3.09 eV (4.1 along b, 2.7 at 57° from c and 2.1 at 29° from a). The plasmon is given for light polarised in the direction in which the crystal conducts best. That polarisation's ε₁ first rises through zero at 1.74 eV, but with an ε₂ of 9.0 that is too damped to count as a plasmon. The lowest zero that is sharp, or has little loss, is the plasmon at 11.61 eV.", "For light polarised in the direction in which the crystal conducts best, the ε₂ of the transitions between bands is already over 1 at 0.3 eV, the lowest energy that is looked at, so no onset is given. A clear window, in which it stays under 1 just above the plasmon, is looked for only where the plasmon lies under 5 eV.", "At 633 nm, depending on the polarisation, the reflectance runs from 38 to 48%, a contrast of 9 points by the unrounded values.", "The absorption of a small sphere of it in water has no strong, clear peak between 0.5 and 5 eV, but rises to 82 μm² per μm³ by 5 eV. The sphere's plasmon needs ε₁ near −3.5 and a small ε₂.", "From 0.59 eV to 1.81 eV, ε₁ is negative for one polarisation and positive for another, and that is the widest of several such stretches. But to count as hyperbolic it has to be larger in size than ε₂ in both, and no such range is 0.05 eV wide. Within that stretch it comes nearest at 1.12 eV, where ε is −6.1 + 9.9i along b and 7.7 + 13i at 22° from c."]}, "run_times": {"this_property": ["r²SCAN single point with independent-particle optics (10 atoms, 240 k-points, 176 bands, k·p interpolation between the k-points): 56 s on 16 vCPUs (AMD EPYC)."]}}